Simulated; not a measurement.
{"formula": "TlMnVF6", "space_group": "C2", "property": "electric field gradients and quadrupole couplings", "method": {"name": "r²SCAN+U (U = 1.7 eV on Mn and 1 eV on V)", "program": "dft", "known_error": "In our tests on 74 crystals, none a known magnet or with a U, 83 quadrupole couplings lay typically 10% from the measured ones, but small ones can be far off, and in four salts with nearly degenerate d orbitals Fe's Mössbauer splittings were mostly 1.6 to 3 times too large."}, "notes": ["The gradients are for atoms at rest. Vzz is the tensor's principal value of largest size. A coupling is the size of eQVzz/h, for the isotope's tabulated quadrupole moment Q (Stone, IAEA, INDC(NDS)-0833, 2021). A site's number counts its element's sites in the structure's order.", "Spin–orbit coupling is left out, which can move the gradients at and beside Tl. In our tests it moved some heavy elements' by next to nothing, and Bi's in Bi₂Se₃ by over half.", "We haven't compared a gradient at Tl with measurement, so the known error doesn't cover it.", "The gradients are those of the magnetic state, whose order, uneven filling of the orbitals or slight distortion can give a site a gradient or an asymmetry that the structure's symmetry forbids. Where it makes a site's atoms differ, the largest is given. An NQR line leaves out the hyperfine field of that order, which would split it.", "The remaining notes are on the crystal's structure and ground state.", "The crystal's structure is within 0.1 Å of space group P312.", "In our tests on five chlorides and bromides, the gap in r²SCAN with a U was up to 1.5 eV too narrow. We have tested no fluoride, whose gap may be several eV too narrow.", "r²SCAN+U can choose the wrong magnetic order, or give one to a crystal that really has none.", "With a U, an order of the d orbitals can distort a crystal far more than it really does."], "caution": "Some of these results are doubtful; see the notes after them.", "values": {"sites": {"Tl": {"Vzz_1e21_V_per_m2": -4.68, "asymmetry": 0.11}, "Mn": {"Vzz_1e21_V_per_m2": 2.29, "asymmetry": 0.43, "isotope": "55Mn", "quadrupole_coupling_size_MHz": 18.2, "highest_NQR_line_MHz": 5.29}, "V": {"Vzz_1e21_V_per_m2": 7.61, "asymmetry": 0.61, "Vzz_axis": "at 46° to its shortest bond (to F)", "isotope": "51V", "quadrupole_coupling_size_MHz": 9.57, "highest_NQR_line_MHz": 1.97}, "F1": {"Vzz_1e21_V_per_m2": -5.38, "asymmetry": 0.92}, "F2": {"Vzz_1e21_V_per_m2": 4.73, "asymmetry": 0.86}, "F3": {"Vzz_1e21_V_per_m2": 5.02, "asymmetry": 0.89}}}, "structure": {"cell": {"a": 5.535, "b": 9.509, "c": 5.87, "beta": 90.41}, "sites": [["Tl", "2a", 0, 0, 0], ["Mn", "2b", 0, 0.3304, 0.5], ["V", "2b", 0, 0.6653, 0.5], ["F", "4c", 0.1151, 0.5088, 0.6875], ["F", "4c", 0.1741, 0.7996, 0.6868], ["F", "4c", 0.2052, 0.1797, 0.6836]], "relaxed_in": "r²SCAN+U (U = 1.7 eV on Mn and 1 eV on V)", "starting_structure": "a calculated one from the Alexandria database"}, "ground_state": {"method": "r²SCAN+U", "program": "dft", "energy_above_hull_meV_per_atom": 38, "magnetic_order": "ferromagnetic", "kind_of_order_is_decided_in_this_method": false}, "notes_on_the_results": {"notes": ["By Löwdin's projections, V's d orbitals hold 3.08 electrons, and dxy + dx²−y² − (dxz + dyz)/2 − dz² is +0.53, with z along the axis of Vzz. These counts move charge from anions to cations, so they compare only between sites with like neighbours, and to about 0.03 electron. A positive imbalance makes Vzz more positive, but uneven p orbitals, which aren't counted, often outweigh it.", "Where the asymmetry is near 1, Vzz's sign and axis say little.", "The remaining notes are on the crystal's structure and ground state.", "The crystal's relaxation began in space group P312 with 9 atoms in the primitive cell, and didn't keep that symmetry.", "The magnetic order is undecided, since the lowest states are too close to rank with confidence.", "The gap depends on the order: in r²SCAN+U and on the same k-points, another state, with opposed spins and no net moment, has a gap that is 0.08 eV wider.", "The electrons with a U may settle in several states, and this is the lowest that a search found in this cell."]}, "run_times": {"this_property": ["r²SCAN+U single point with electric field gradients (9 atoms, 256 k-points, spin-polarised): 59 s on 16 vCPUs (Intel Xeon).", "r²SCAN+U single point (9 atoms, 256 k-points, spin-polarised): 71 s on 16 vCPUs (Intel Xeon).", "Together these used 35 vCPU-minutes."]}}